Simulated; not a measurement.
{"formula": "La3Rh2Pt2Ge4", "space_group": "Immm", "property": "optical response and colour of a metal", "method": {"name": "r²SCAN", "program": "dft", "known_error": "In our tests on 21 metals, its reflectance near 633 nm missed the measured one by 4 percentage points in the median, but by 19 to 28 in copper, TiN and AuAl₂, and in an earlier test by 38 in VN."}, "notes": ["The spectrum is that of independent particles, without local fields or spin–orbit coupling. The free electrons' damping isn't calculated, but taken as 0.1 eV. The transitions between bands are smeared by 0.1 eV, and their lifetimes, which would smooth peaks and dips, are left out.", "A reflectance is a flat surface's at normal incidence, and the colour is that of its mirror reflection in daylight. They and ε are means over polarisations. The film is free-standing and has that mean ε, and the sunlight is AM1.5G. The sphere is far smaller than the wavelength, and a value for a range is a mean over photon energy.", "r²SCAN misplaces the f levels of La, so the transitions from or to them are unreliable.", "The lowest plasmon is taken as the first energy at which ε₁ rises through zero with an ε₂ under 2, or under 5 if that zero is sharp. The strongest peak of energy loss can lie far higher. Over 8 eV ε₁ often grazes zero, so the plasmon can be many eV wide, and another zero could have counted. Its energy hasn't been tested against measurement."], "values": {"unscreened_plasma_energy_of_free_electrons_eV": 2.81, "least_unscreened_plasma_energy_over_polarisations_eV": 2.38, "polarisation_of_plasmon_and_onset": "along a", "lowest_plasmon_eV": 13.11, "interband_onset_eV": null, "reflectance_percent": {"450 nm": 42, "550 nm": 39, "633 nm": 43, "650 nm": 44}, "permittivity_at_633_nm": {"ε1": 2.8, "ε2": 12}, "interband_ε2": {"0.5 eV": 48, "0.75 eV": 32, "1 eV": 36, "1.25 eV": 23, "1.5 eV": 17, "2 eV": 12, "3 eV": 12, "5 eV": 8.5}, "colour_CIELAB": {"L*": 70, "a*": 3, "b*": -1, "C*": 3}, "sunlight_absorbed_by_an_opaque_piece_percent": 50, "daylight_through_a_10_nm_film_percent": 36, "width_of_hyperbolic_range_eV": 0.0, "absorption_of_a_small_sphere_in_water_um2_per_um3": {"400 to 700 nm": 16, "700 to 1350 nm": 6.7}, "mean_interband_ε2_from_800_to_2500_nm": 30}, "structure": {"cell": {"a": 4.201, "b": 4.328, "c": 25.213}, "sites": [["La", "2a", 0, 0, 0], ["La", "4j", 0.5, 0, 0.3535], ["Rh", "4i", 0, 0, 0.2499], ["Pt", "4j", 0.5, 0, 0.0994], ["Ge", "4i", 0, 0, 0.45], ["Ge", "4j", 0.5, 0, 0.1991]], "relaxed_in": "r²SCAN", "starting_structure": "a calculated one from the Open Quantum Materials Database"}, "ground_state": {"method": "r²SCAN", "program": "dft", "energy_above_hull_meV_per_atom": 0, "magnetic_order": "none"}, "notes_on_the_results": {"notes": ["The free electrons' plasma energy is 2.81 eV (3.5 along a, 2.4 along b and 2.5 along c). The plasmon is given for light polarised along a, where the crystal conducts best. That polarisation's ε₁ first rises through zero at 0.73 eV, but with an ε₂ of 21 that is too damped to count as a plasmon. The lowest zero that is sharp, or has little loss, is the plasmon at 13.11 eV.", "For light polarised along a, the ε₂ of the transitions between bands is already over 1 at 0.3 eV, the lowest energy that is looked at, so no onset is given. A clear window, in which it stays under 1 just above the plasmon, is looked for only where the plasmon lies under 5 eV.", "At 633 nm, by axis, ε is 6.1 + 12i along a, 4.1 + 14i along b and −1.8 + 11i along c. Depending on the polarisation, it reflects 39% along a, 44% along b and 47% along c, a contrast of 8 points.", "The absorption of a small sphere of it in water has no strong, clear peak between 0.5 and 5 eV, but rises to 51 μm² per μm³ by 5 eV. The sphere's plasmon needs ε₁ near −3.5 and a small ε₂.", "From 0.94 eV to 2.08 eV, ε₁ is negative for one polarisation and positive for another, and that is the widest of several such stretches. But to count as hyperbolic it has to be larger in size than ε₂ in both, and no such range is 0.05 eV wide. Within that stretch it comes nearest at 1.69 eV, where ε is 5.2 + 11i along a, 2.6 + 17i along b and −6.2 + 13i along c."]}, "run_times": {"this_property": ["r²SCAN single point with independent-particle optics (11 atoms, 256 k-points, 128-point k-mesh for the optics, 204 bands, k·p interpolation between the k-points): 3.7 min on 4 vCPUs (AMD EPYC)."]}}